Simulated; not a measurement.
{"formula": "InGa2AlO6", "space_group": "C2/c", "property": "elastic stiffness", "method": {"name": "r²SCAN, from the stresses under strains of about 1% with the atoms relaxed, at 0 K", "program": "dft", "known_error": "In our tests of r²SCAN on semiconductors and insulators without moments, the bulk modulus was typically 6% from the measured one (167 crystals), and the shear modulus 4%, mostly too high (57)."}, "notes": ["The constants are the independent ones, in Voigt's notation, with x along a and y in the plane of a and b.", "The first three moduli are a polycrystal's, as Hill's means of Reuss's and Voigt's bounds, and they give the sound speeds and the Debye temperature. The hydrostatic bulk modulus is a single crystal's, in the limit of zero pressure. The minimum conductivity is Cahill's estimate of what vibrations alone would carry in the same solid fully disordered, at high temperature, and isn't the crystal's.", "An elastically stable crystal can still have unstable vibrations.", "The remaining notes are on the crystal's structure and ground state.", "The gap in r²SCAN is typically 20 to 30% too narrow, by our tests."], "structure": {"cell": {"a": 9.428, "b": 8.991, "c": 5.25, "beta": 98.16}, "sites": [["In", "4e", 0, 0.0942, 0.25], ["Ga", "8f", 0.1839, 0.4078, 0.2956], ["Al", "4e", 0, 0.7224, 0.25], ["O", "8f", 0.1054, 0.2638, 0.0769], ["O", "8f", 0.1162, 0.102, 0.6391], ["O", "8f", 0.1315, 0.4135, 0.6269]], "relaxed_in": "r²SCAN", "starting_structure": "a calculated one from the Alexandria database"}, "values": {"bulk_modulus_GPa": 182, "shear_modulus_GPa": 79.0, "young_modulus_GPa": 207, "poisson_ratio": 0.31, "elastically_stable": true, "elastic_constants_GPa": {"C11": 268, "C12": 106, "C13": 126, "C22": 290, "C23": 142, "C33": 359, "C44": 107, "C55": 82.6, "C66": 49.1, "C15": 7.9, "C25": 23.2, "C35": -16.3, "C46": 17.8}, "density_g_per_cm3": 5.69, "hydrostatic_bulk_modulus_GPa": 179, "bulk_modulus_bounds_GPa": [179, 185], "shear_modulus_bounds_GPa": [74.0, 84.0], "universal_anisotropy_index": 0.71, "bulk_over_shear_modulus": 2.3, "young_moduli_along_x_y_z_GPa": [210, 212, 256], "linear_compressibilities_along_x_y_z_per_TPa": [2.42, 2.08, 1.09], "longitudinal_sound_speed_km_per_s": 7.11, "transverse_sound_speed_km_per_s": 3.73, "mean_sound_speed_km_per_s": 4.17, "debye_temperature_K": 558, "minimum_lattice_thermal_conductivity_W_per_m_K": 1.6}, "ground_state": {"method": "r²SCAN", "program": "dft", "energy_above_hull_meV_per_atom": 38, "magnetic_order": "none"}, "run_times": {"this_property": ["r²SCAN relaxation in a fixed cell for the elastic constants, 4 runs (20 atoms, 90 k-points, 5 steps): 11 to 25 s each on 16 vCPUs (AMD EPYC), summing to 68 s.", "r²SCAN relaxation in a fixed cell for the elastic constants, 2 runs (20 atoms, 90 k-points): 22 s (2 steps) and 36 s (4 steps) on 4 vCPUs (Intel Xeon 6975P-C).", "r²SCAN relaxation in a fixed cell for the elastic constants, 3 runs (20 atoms, 90 k-points): from 4 s (5 steps) to 4 s (4 steps) on one H100 GPU, summing to 12 s.", "Together these used 22 vCPU-minutes and 12 s of an H100."]}}